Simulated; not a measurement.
{"subject": "Diffusion of one P adatom on Al(100)", "series": ["Adatoms on Al(100), in which the adatom changes", "P adatoms on metals' fcc (100) faces, in which the substrate's metal changes"], "substrate": "The cell has Al₈₀ and one adatom, in 11.28 × 11.28 Å at 90°, and is 23.5 Å high. It was cut from the fcc crystal (a = 3.990 Å in r²SCAN+rVV10), with close-packed rows along x, and its lowest 32 atoms are held. The clean slab was relaxed in each semilocal method, also from one random shake, which found nothing lower by over 0.02 eV. No other reconstruction was tried, whatever the real face does.", "method": {"r²SCAN+rVV10": "Plane-wave PAW in the DFT code, with a cutoff of 450 eV (the middle of a smooth one), 3 × 3 k-points centred on Γ, Gaussian smearing of 0.15 eV extrapolated to zero, and a dipole correction. Sites and saddles were run without spin, unless a test of each found a lower magnetic state. Each site and saddle is converged to 0.03 eV/Å on DFT's own forces, and each saddle's DFT curvature along its path is negative or nearly zero, unless a doubt says otherwise. Forces had an SCF tolerance of 1e-6 eV an atom, which is looser than the default. Each energy had the default, and the program's search for lower electronic states.", "PBEsol": "Converged in the same way at its own lattice constant (+0.6%), with a cutoff of 420 eV. Its points began at r²SCAN+rVV10's, and it had no search of its own for other sites or paths.", "RPBE": "Converged in the same way at its own lattice constant (+1.9%), with a cutoff of 420 eV. Its points began at r²SCAN+rVV10's, and it had no search of its own for other sites or paths.", "search": "The learned potential PET-MAD-S v1.6.0, corrected to this case's 9 r²SCAN+rVV10 points, proposed the structures. From 4 unlike places it found 1 site and traced 1 path between sites. Exchange with the surface's atoms isn't covered. Every energy here is DFT's, but which sites a saddle joins, and the stability of each point in other directions, rest on that corrected potential.", "left_out": "The energies have no zero-point or thermal part, and no spin–orbit coupling. The cell is neutral, and the surface has no defects but those named."}, "known_errors": ["Against 87 measured barriers on flat faces, mostly of metals, r²SCAN+rVV10's median error is 26% (0.08 eV), more often too high than too low, which misses our mark of 20%. Between cases that share an adatom or a substrate and differ by over 0.1 eV, it has the right order in 169 of 186 pairs, with a mean error of 47% of the mean difference. The measurements have errors too, and those of different laboratories sometimes differ severalfold. On the 67 that all three have, the median errors are 25% in r²SCAN+rVV10, 26% in PBEsol and 19% in RPBE.", "Against 26 measured adsorption energies of metal atoms, nearly all on metals, r²SCAN+rVV10's median error is 26% (0.53 eV; always guessing the measured median gives 15%), and it binds too strongly in 21. That misses our mark of 10%.", "A harder search from other starts, begun on another potential, was made for 24 random cases of this sort. It changed none of 31 barriers by over 0.03 eV, and 2 more had a value in only one of the searches. Rearranged structures are only met by chance, and it met one over 0.1 eV below the usual search's lowest in 1 of those cases. In one its lowest site was 1.6 eV (20%) higher.", "In 15 random cases on flat metals, two more layers with a finer k-mesh and more vacuum changed barriers by a mean of 0.01 eV (2% of their mean size) and at most 0.03 eV, and adsorption energies by a mean of 0.04 eV (1% or less of their mean size) and at most 0.14 eV. In 1 case the larger cell gave no barrier. In one more the two cells' lowest sites were unlike structures, 2.8 eV apart.", "In 11 random cases on flat metals, a wider cell changed barriers by a mean of 0.01 eV (3% of their mean size) and at most 0.07 eV, and adsorption energies by a mean of 0.04 eV (1% of their mean size) and at most 0.11 eV. In one more the two cells' lowest sites were unlike structures, 1.1 eV apart."], "meanings": "An adsorption energy is from the clean slab and the free atom, and is negative where the atom binds. A barrier for hopping is the highest saddle on the lowest route that was found from the adatom's lowest site to a copy of it, less that site's energy. A structure counts as rearranged, and not as a site, if an atom of the slab has left its place, or if the adatom lies over 2 Å below where it would touch the slab from above (by covalent radii).", "energies_eV": {"barrier for hopping, in the easiest direction": {"r²SCAN+rVV10": 0.988, "PBEsol": 0.922, "RPBE": 0.844}, "adsorption energy": {"r²SCAN+rVV10": -4.615, "PBEsol": -4.915, "RPBE": -4.202}}, "agreement_between_methods": ["The barrier for hopping spans 0.144 eV among these 3 methods, or 16% of their mean size.", "The adsorption energy spans 0.713 eV among these 3 methods, or 16% of their mean size.", "They agree on the sign of each energy that more than one of them gives."], "rates_per_second": {"about": "At 25, 100, 250 and 400 °C, for crossing one copy of that saddle from the site that its barrier counts from, by transition-state theory with no tunnelling or recrossing. Every method takes r²SCAN+rVV10's prefactors, which treat the adatom alone, on a held slab, as a quantum harmonic oscillator. The prefactors haven't been checked against measurements, and an error of 0.1 eV in a barrier changes a rate 49-fold at 25 °C and 5.6-fold at 400 °C.", "hopping, in the easiest direction": {"prefactor": "3.6e12, 3.6e12, 3.6e12, 3.6e12 (from vibrations of 5.7, 5.7 and 8.0 THz at the site, and 7.3 and 9.8 THz across the saddle)", "r²SCAN+rVV10": "7.1e-5, 1.6e-1, 1.1e3, 1.5e5", "PBEsol": "9.3e-4, 1.3e0, 4.8e3, 4.5e5", "RPBE": "1.9e-2, 1.4e1, 2.7e4, 1.7e6", "fastest_over_slowest": "2.7e2, 88, 24, 12"}}, "routes_in_r²SCAN+rVV10": {"barrier for hopping, in the easiest direction": "Routes of this height span the whole plane. On the corrected potential one of them has 1 move, of 2.8 Å, and advances by (2.8, 0.0) Å."}, "sites_and_saddles_in_r²SCAN+rVV10": {"lowest site": {"place": "a fourfold hollow", "nearest_neighbours_A": "4 Al at 2.47", "height_over_the_clean_slab's_outermost_atom_A": 1.42, "most_displaced_atom_of_the_slab": "Al, by 0.05 Å", "adatom's_Hirshfeld_moment_muB": 0.0, "change_in_the_work_function_eV": 0.14, "atoms_around_the_adatom_A": "P 0.00 0.00 0.00; Al -1.43 1.43 -1.41; Al 1.43 -1.43 -1.41; Al 1.43 1.43 -1.41; Al -1.43 -1.43 -1.41; Al 0.00 0.00 -3.52"}, "saddle of the hop": {"energy_over_the_lowest_site_eV": 0.988, "place": "a bridge", "nearest_neighbours_A": "2 Al at 2.29", "height_over_the_clean_slab's_outermost_atom_A": 1.68, "most_displaced_atom_of_the_slab": "Al, by 0.10 Å", "adatom's_Hirshfeld_moment_muB": 0.0, "change_in_the_work_function_eV": 0.26, "adatom's_rough_share_of_the_motion_along_the_path": 0.9, "atoms_around_the_adatom_A": "P 0.00 0.00 0.00; Al -1.49 0.00 -1.74; Al 1.50 0.00 -1.74; Al -1.40 2.86 -1.67; Al -1.40 -2.86 -1.67; Al 1.40 2.86 -1.67; Al 1.40 -2.86 -1.67; Al 0.00 1.42 -3.75; Al 0.00 -1.42 -3.75"}}, "clean_surface": {"work_function_eV": {"r²SCAN+rVV10": 4.42, "PBEsol": 4.35, "RPBE": 4.24}}, "free_atom": {"moment_muB": {"r²SCAN+rVV10": 3.0, "PBEsol": 3.0, "RPBE": 3.0}}, "run_times": ["r²SCAN+rVV10 relaxation of a bulk metal in the DFT code (1 atoms): 7 s on 8 vCPUs (AMD EPYC).", "r²SCAN+rVV10 relaxation of a clean slab (80 atoms): 103 s on 16 vCPUs (AMD EPYC).", "search for sites and paths on the learned potential PET-MAD-S v1.6.0 (81 atoms): 82 s on 8 vCPUs (AMD EPYC).", "r²SCAN+rVV10 single points that steer the search in the DFT code (81 atoms): 13 s on one H100.", "search for sites and paths on the learned potential PET-MAD-S v1.6.0, corrected to the DFT points so far, 2 runs (81 atoms): 234 to 336 s each on 8 vCPUs (AMD EPYC).", "r²SCAN+rVV10 points that settle a minimum, and its search for lower states, in the DFT code (81 atoms): 29 s on one H100.", "r²SCAN+rVV10 points that settle a saddle, and its search for lower states, in the DFT code (81 atoms): 38 s on one H100.", "r²SCAN+rVV10 single point of a clean slab, with the search for lower states, in the DFT code (80 atoms): 111 s on 16 vCPUs (AMD EPYC).", "r²SCAN+rVV10 states of a free atom in the DFT code (1 atoms): 36 s on 8 vCPUs (AMD EPYC).", "r²SCAN+rVV10 single points for the adatom's vibrations in the DFT code, 2 runs (81 atoms): 15 s each on one H100.", "PBEsol relaxation of a bulk metal in the DFT code (1 atoms): 5 s on 8 vCPUs (AMD EPYC).", "PBEsol relaxation of a clean slab, 2 runs (80 atoms): 9 to 56 s each on 16 vCPUs (AMD EPYC).", "PBEsol single point of a clean slab, with the search for lower states, in the DFT code (80 atoms): 77 s on 16 vCPUs (AMD EPYC).", "PBEsol states of a free atom in the DFT code (1 atoms): 12 s on 8 vCPUs (AMD EPYC).", "PBEsol points that settle a minimum, and its search for lower states, in the DFT code (81 atoms): 23 s on one H100.", "PBEsol points that settle a saddle, and its search for lower states, in the DFT code (81 atoms): 41 s on one H100.", "RPBE relaxation of a bulk metal in the DFT code (1 atoms): 6 s on 8 vCPUs (AMD EPYC).", "RPBE relaxation of a clean slab, 2 runs (80 atoms): 12 to 65 s each on 16 vCPUs (AMD EPYC).", "RPBE single point of a clean slab, with the search for lower states, in the DFT code (80 atoms): 87 s on 16 vCPUs (AMD EPYC).", "RPBE states of a free atom in the DFT code (1 atoms): 13 s on 8 vCPUs (AMD EPYC).", "RPBE points that settle a minimum, and its search for lower states, in the DFT code (81 atoms): 28 s on one H100.", "RPBE points that settle a saddle, and its search for lower states, in the DFT code (81 atoms): 48 s on one H100."]}